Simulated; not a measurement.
{"series": "on bare Co(0001): TiCl₄ loses one Cl after another, the first as it arrives from the gas", "what_changes": "the number of ligands already lost", "about": "These values are gathered from the members' own records, and the series may have further members that aren't given here. A pair of members is compared in the methods that have both. The methods disagree on it if two put it in opposite orders, each by more than any stated margin, and it's otherwise too close to tell if one is within that margin. Signs are counted likewise. A percentage is null where the mean size is within the margin. Agreement between methods doesn't show that they're right.", "quantities": [{"quantity": "the barrier from the lowest earlier minimum on the surface to the saddle, in eV", "methods_and_checks": [{"for": ["0"], "about": "Plane-wave PAW DFT on slabs in the DFT code, with no zero-point terms. A learned potential proposed the structures, r²SCAN+rVV10 converged them, and any other method is a single point on those. This sort of step missed our check against measurements. Against 10 barriers from the gas to the dissociation of H₂, CH₄ and NH₃ on elemental metals, derived from experiments, r²SCAN+rVV10 was off by 0.34 eV on average (55% of their mean size), and too low in 9. Of 24 differences over 0.3 eV between those cases, r²SCAN+rVV10 had the right sign in 24, and was off by 0.26 eV (35%) on average. Most of the references are for a rigid face, where ours relaxes. That of H₂ on Ru is on the way in from the gas, where ours is a later saddle. No precursor was checked. The methods' agreement is therefore also counted without them."}, {"for": ["1", "2"], "about": "Plane-wave PAW DFT on slabs in the DFT code, with no zero-point terms. A learned potential proposed the structures, r²SCAN+rVV10 converged them, and any other method is a single point on those. This sort of step hasn't been checked against measurements. Where 17 of our saddles' energies from the gas were set against experiments, mostly for small molecules on silicon and metals, r²SCAN+rVV10 was off by 0.38 eV on average (70% of their mean size), and too low in 16. On the same structures the error was 0.30 eV (55%) in rev-vdW-DF2, 0.28 eV (51%) in RPBE. The methods' agreement is therefore also counted without them."}], "members": [{"member": "0", "r²SCAN+rVV10": 0.19, "rev-vdW-DF2": 0.23, "RPBE": 0.24}, {"member": "1", "r²SCAN+rVV10": 0.49, "rev-vdW-DF2": 0.41, "RPBE": 0.54}, {"member": "2", "note": "Its value was withheld."}], "agreement": {"margin": 0.03, "rev-vdW-DF2 against r²SCAN+rVV10": {"on_each_member's_sign": {"agree": 2, "disagree": 0}, "on_each_pair's_order": {"agree": 1, "disagree": 0}, "mean_difference": -0.02, "mean_absolute_difference_as_percent_of_the_mean_size": 17.6, "mean_absolute_difference_in_changes_between_members_as_percent_of_their_mean_size": 40.0}, "RPBE against r²SCAN+rVV10": {"on_each_member's_sign": {"agree": 2, "disagree": 0}, "on_each_pair's_order": {"agree": 1, "disagree": 0}, "mean_difference": 0.05, "mean_absolute_difference_as_percent_of_the_mean_size": 14.7, "mean_absolute_difference_in_changes_between_members_as_percent_of_their_mean_size": 0.0}}}, {"quantity": "the largest rise on the whole way from the reactants to the products, any desorption included, in eV", "methods_and_checks": [{"for": ["0"], "about": "Plane-wave PAW DFT on slabs in the DFT code, with no zero-point terms. A learned potential proposed the structures, r²SCAN+rVV10 converged them, and any other method is a single point on those. This sort of step missed our check against measurements. Against 10 barriers from the gas to the dissociation of H₂, CH₄ and NH₃ on elemental metals, derived from experiments, r²SCAN+rVV10 was off by 0.34 eV on average (55% of their mean size), and too low in 9. Of 24 differences over 0.3 eV between those cases, r²SCAN+rVV10 had the right sign in 24, and was off by 0.26 eV (35%) on average. Most of the references are for a rigid face, where ours relaxes. That of H₂ on Ru is on the way in from the gas, where ours is a later saddle. No precursor was checked. The methods' agreement is therefore also counted without them."}, {"for": ["1", "2"], "about": "Plane-wave PAW DFT on slabs in the DFT code, with no zero-point terms. A learned potential proposed the structures, r²SCAN+rVV10 converged them, and any other method is a single point on those. This sort of step hasn't been checked against measurements. Where 17 of our saddles' energies from the gas were set against experiments, mostly for small molecules on silicon and metals, r²SCAN+rVV10 was off by 0.38 eV on average (70% of their mean size), and too low in 16. On the same structures the error was 0.30 eV (55%) in rev-vdW-DF2, 0.28 eV (51%) in RPBE. The methods' agreement is therefore also counted without them."}], "members": [{"member": "0", "r²SCAN+rVV10": 0.19, "rev-vdW-DF2": 0.23, "RPBE": 0.24}, {"member": "1", "r²SCAN+rVV10": 0.49, "rev-vdW-DF2": 0.41, "RPBE": 0.54}, {"member": "2", "note": "Its value was withheld."}], "agreement": {"margin": 0.03, "rev-vdW-DF2 against r²SCAN+rVV10": {"on_each_member's_sign": {"agree": 2, "disagree": 0}, "on_each_pair's_order": {"agree": 1, "disagree": 0}, "mean_difference": -0.02, "mean_absolute_difference_as_percent_of_the_mean_size": 17.6, "mean_absolute_difference_in_changes_between_members_as_percent_of_their_mean_size": 40.0}, "RPBE against r²SCAN+rVV10": {"on_each_member's_sign": {"agree": 2, "disagree": 0}, "on_each_pair's_order": {"agree": 1, "disagree": 0}, "mean_difference": 0.05, "mean_absolute_difference_as_percent_of_the_mean_size": 14.7, "mean_absolute_difference_in_changes_between_members_as_percent_of_their_mean_size": 0.0}}}, {"quantity": "the reaction energy, in eV", "methods_and_checks": [{"for": ["0"], "about": "Plane-wave PAW DFT on slabs in the DFT code, with no zero-point terms. A learned potential proposed the structures, r²SCAN+rVV10 converged them, and any other method is a single point on those. This sort of step missed our check against measurements. Against 10 barriers from the gas to the dissociation of H₂, CH₄ and NH₃ on elemental metals, derived from experiments, r²SCAN+rVV10 was off by 0.34 eV on average (55% of their mean size), and too low in 9. Of 24 differences over 0.3 eV between those cases, r²SCAN+rVV10 had the right sign in 24, and was off by 0.26 eV (35%) on average. Most of the references are for a rigid face, where ours relaxes. That of H₂ on Ru is on the way in from the gas, where ours is a later saddle. No precursor was checked. The methods' agreement is therefore also counted without them."}, {"for": ["1", "2"], "about": "Plane-wave PAW DFT on slabs in the DFT code, with no zero-point terms. A learned potential proposed the structures, r²SCAN+rVV10 converged them, and any other method is a single point on those. This sort of step hasn't been checked against measurements. Where 17 of our saddles' energies from the gas were set against experiments, mostly for small molecules on silicon and metals, r²SCAN+rVV10 was off by 0.38 eV on average (70% of their mean size), and too low in 16. On the same structures the error was 0.30 eV (55%) in rev-vdW-DF2, 0.28 eV (51%) in RPBE. The methods' agreement is therefore also counted without them."}], "members": [{"member": "0", "r²SCAN+rVV10": -2.75, "rev-vdW-DF2": -2.35, "RPBE": -0.56}, {"member": "1", "r²SCAN+rVV10": 0.15, "rev-vdW-DF2": 0.19, "RPBE": 0.31}, {"member": "2", "r²SCAN+rVV10": 0.62, "rev-vdW-DF2": 0.55, "RPBE": 0.4}], "agreement": {"margin": 0.03, "rev-vdW-DF2 against r²SCAN+rVV10": {"on_each_member's_sign": {"agree": 3, "disagree": 0}, "on_each_pair's_order": {"agree": 3, "disagree": 0}, "mean_difference": 0.123, "mean_absolute_difference_as_percent_of_the_mean_size": 14.5, "mean_absolute_difference_in_changes_between_members_as_percent_of_their_mean_size": 13.9}, "RPBE against r²SCAN+rVV10": {"on_each_member's_sign": {"agree": 3, "disagree": 0}, "on_each_pair's_order": {"agree": 3, "disagree": 0}, "mean_difference": 0.71, "mean_absolute_difference_as_percent_of_the_mean_size": 73.0, "mean_absolute_difference_in_changes_between_members_as_percent_of_their_mean_size": 71.5}}}]}